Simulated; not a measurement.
{"formula": "NbFeRuAl", "space_group": "F-43m", "property": "phonon spectrum", "method": {"name": "harmonic phonons by finite displacements in r²SCAN", "program": "The DFT code for the forces and phonopy 4.13 for the interpolation, with our own scripts for the force constants and sums", "known_error": "In our tests of r²SCAN on insulators without moments, the highest optical frequency at Γ, without any longitudinal shift, was typically 1.3% from the measured one (91 crystals) and the entropy at 298 K 1.2% (62), with nine in ten within about 6 and 4%, but one soft polar mode was 30% too low."}, "notes": ["The force constants are from frozen waves at 8 distinct wavevectors, on a superlattice that is at least 17 Å across.", "The sums over the modes are given whether or not the crystal survives to each temperature, and leave out anharmonicity and thermal expansion.", "An instability between the calculated wavevectors could be missed, as could a weak one to a uniform strain.", "The Debye temperature is that of a Debye spectrum with the same mean frequency, and can lie far from the usual one, which rests on the sound waves.", "The dispersion's lines are in the reciprocal axes of the conventional cell, and run from Γ up to the wave that doubles the primitive cell. A point with * is interpolated, which is least sure for the lowest branches, and can make a real mode imaginary. Without the LO–TO splitting, its longitudinal modes may be too low at ζ = 0, and any interpolated point is less sure.", "The remaining notes are on the crystal's structure and ground state.", "r²SCAN puts the magnetic metals Cr, Fe and Co too low in energy beside many of their compounds, so one that has been made can seem unstable, most of all where that element is among its competing phases.", "In an intermetallic compound, boride, carbide or silicide of a transition metal, the gap in r²SCAN can be too wide as well as too narrow."], "caution": "Some of these results are doubtful; see the notes after them.", "values": {"has_imaginary_modes": false, "highest_frequency_cm-1": 386, "optical_frequencies_at_gamma_cm-1": [221, 221, 221, 270, 270, 270, 324, 324, 324], "frequencies_at_zone_boundary_cm-1": {"L": [146, 146, 210, 210, 215, 234, 234, 249, 273, 328, 328, 335], "X": [166, 166, 198, 198, 201, 214, 220, 220, 263, 335, 335, 381]}, "dispersion_cm-1": {"(ζ, 0, 0)": {"ζ = 0": [0, 0, 0, 221, 221, 221, 270, 270, 270, 324, 324, 324], "ζ = 1/4*": [55, 55, 95, 222, 222, 253, 260, 260, 265, 327, 327, 338], "ζ = 1/2": [107, 107, 170, 217, 217, 239, 239, 249, 257, 332, 332, 376], "ζ = 3/4*": [148, 148, 204, 204, 206, 225, 225, 226, 251, 335, 335, 385], "ζ = 1": [166, 166, 198, 198, 201, 214, 220, 220, 263, 335, 335, 381]}, "(ζ, ζ, 0)": {"ζ = 0": [0, 0, 0, 221, 221, 221, 270, 270, 270, 324, 324, 324], "ζ = 1/4*": [75, 78, 130, 223, 225, 242, 255, 258, 278, 325, 328, 345], "ζ = 1/2": [130, 144, 200, 211, 224, 227, 235, 236, 281, 326, 336, 343], "ζ = 3/4*": [161, 179, 189, 202, 212, 218, 222, 233, 261, 331, 340, 363], "ζ = 1": [166, 166, 198, 198, 201, 214, 220, 220, 263, 335, 335, 381]}, "(ζ, ζ, ζ)": {"ζ = 0": [0, 0, 0, 221, 221, 221, 270, 270, 270, 324, 324, 324], "ζ = 1/8*": [48, 48, 83, 223, 223, 244, 264, 264, 269, 325, 325, 332], "ζ = 1/4": [92, 92, 155, 224, 224, 239, 249, 249, 289, 327, 327, 348], "ζ = 3/8*": [128, 128, 204, 219, 219, 233, 236, 236, 290, 328, 328, 342], "ζ = 1/2": [146, 146, 210, 210, 215, 234, 234, 249, 273, 328, 328, 335]}}, "density_of_states": {"bin_width_cm-1": 20, "percent_of_modes": [0, 0, 0, 1, 1, 2, 3, 6, 5, 5, 16, 21, 10, 4, 1, 0, 15, 7, 3, 0]}, "mean_frequency_cm-1": 240, "mean_frequency_by_element_cm-1": {"Nb": 211, "Fe": 230, "Ru": 204, "Al": 316}, "debye_temperature_of_the_mean_frequency_K": 461, "widest_gap_cm-1": 31, "branch_groups": [{"branches": 9, "range_cm-1": [0, 293], "kinetic_energy_percent": {"Fe": 32, "Ru": 31, "Nb": 31}}, {"branches": 3, "range_cm-1": [324, 386], "kinetic_energy_percent": {"Al": 82}}], "zero_point_energy_meV_per_atom": 44.7, "vibrational_free_energy_meV_per_atom": {"50 K": 45, "100 K": 43, "200 K": 33, "298 K": 12, "600 K": -91, "1000 K": -286}, "vibrational_entropy_J_per_K_mol_atoms": {"50 K": 0.7, "100 K": 4.9, "200 K": 15.6, "298 K": 23.9, "600 K": 40.3, "1000 K": 52.8}, "isochoric_heat_capacity_J_per_K_mol_atoms": {"50 K": 2.4, "100 K": 10.6, "200 K": 19.4, "298 K": 22.2, "600 K": 24.2, "1000 K": 24.7}, "isochoric_specific_heat_at_298_K_J_per_g_K": 0.32, "mean_on_site_force_constant_N_per_m": {"Nb": 264, "Fe": 179, "Ru": 266, "Al": 164}, "rms_displacement_along_one_axis_at_298_K_Å": {"Nb": 0.051, "Fe": 0.057, "Ru": 0.051, "Al": 0.063}, "rms_displacement_along_one_axis_at_0_K_Å": {"Nb": 0.031, "Fe": 0.037, "Ru": 0.03, "Al": 0.046}}, "structure": {"cell": {"a": 6.032}, "sites": [["Nb", "4a", 0, 0, 0], ["Fe", "4c", 0.25, 0.25, 0.25], ["Ru", "4d", 0.75, 0.75, 0.75], ["Al", "4b", 0.5, 0.5, 0.5]], "relaxed_in": "r²SCAN", "starting_structure": "a calculated one from the Open Quantum Materials Database"}, "ground_state": {"method": "r²SCAN", "program": "dft", "energy_above_hull_meV_per_atom": 36, "magnetic_order": "none"}, "notes_on_the_results": {"notes": ["No Born charges could be had, so the LO–TO splitting is left out near Γ, and the top of each band of modes may be too low. So may the highest frequency, and any gap between the bands may be too wide or not be real.", "The zone's boundary is listed only where a wave doubles the cell. The softest mode there has 47% of its kinetic energy on Ru and 46% on Nb, and moves the atoms mostly across the wavevector."]}, "run_times": {"this_property": ["r²SCAN single point, 5 runs (4 atoms, 1,024 k-points): 9 to 70 s each on 4 vCPUs (Intel Xeon), summing to 4.2 min.", "r²SCAN single point, 27 runs: from 15 s (8 atoms, 512 k-points) to 59 s (16 atoms, 256 k-points) on 16 vCPUs, summing to 16 min.", "phonopy, phonon spectrum and thermal properties from given force constants (4 atoms): 2 s on 4 vCPUs (AMD EPYC).", "phonopy, phonon density of states from given force constants (4 atoms): 3 s on 4 vCPUs (AMD EPYC).", "phonopy, phonon dispersion from given force constants (4 atoms): 1 s on 4 vCPUs (AMD EPYC).", "Together these used 4.4 vCPU-hours."]}}